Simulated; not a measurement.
{"formula": "RbHg2Br5", "space_group": "P2_1/m", "property": "orbital make-up of the electronic states", "method": {"name": "r²SCAN+rVV10, with Löwdin's projections of the states", "program": "our DFT code", "known_error": "In our tests on 61 crystals, our DFT code and VASP agreed within 0.05 eV on a centre and 1 point on a share nine times in ten, but another choice of orbitals often changes a share by 10 to 60% of itself, and typically moves a centre by 0.1 eV, or by 0.3 for an early metal's d and 0.7 for a metal's p."}, "notes": ["Our DFT code projects the states on free atoms' orbitals, made orthogonal by Löwdin's method, and our own script averages over energy, so counts and shares are approximate.", "A shell's centre is the mean energy of the middle 80% of its filled states, over all its element's atoms, and its marks are the means around their 10% and 90% points. Its count includes its share of the bonds, so a formally empty shell has one too.", "Energies are from the valence-band top, and states are counted down to −17 eV. A shell may have gaps between its marks, so its centre is a mean and needn't be a level. Weight in a distant band can pull a mark far out, and the centre too.", "The shares of the highest filled and the lowest empty state are means over any states that are degenerate with them. Those within 0.3 eV can differ, since a flatter band nearby can outweigh that state.", "These states are calculated without spin–orbit coupling, which would split Br 4p, Hg 5d and Rb 4p.", "The remaining notes are on the crystal's structure and ground state.", "The gap of a halide in r²SCAN+rVV10 is typically 25 to 35% too narrow, by our tests."], "caution": "Some of these results are doubtful; see the notes after them.", "structure": {"cell": {"a": 8.344, "b": 6.149, "c": 10.754, "beta": 105.02}, "sites": [["Rb", "2e", 0.0502, 0.25, 0.2585], ["Hg", "2e", 0.5393, 0.25, 0.8725], ["Hg", "2e", 0.6354, 0.25, 0.4329], ["Br", "2e", 0.2422, 0.25, 0.8651], ["Br", "2e", 0.3946, 0.25, 0.5619], ["Br", "2e", 0.465, 0.25, 0.1974], ["Br", "2e", 0.8439, 0.25, 0.9144], ["Br", "2e", 0.927, 0.25, 0.5714]], "relaxed_in": "r²SCAN+rVV10", "starting_structure": "a calculated one from the Open Quantum Materials Database"}, "values": {"filled_shells": {"Rb 4p": {"electrons_per_atom": 6.0, "centre_eV": -9.48, "lower_mark_eV": -9.5, "upper_mark_eV": -9.4}, "Hg 5d": {"electrons_per_atom": 9.9, "centre_eV": -5.69, "lower_mark_eV": -6.2, "upper_mark_eV": -4.5}, "Br 4p": {"electrons_per_atom": 5.5, "centre_eV": -1.43, "lower_mark_eV": -3.8, "upper_mark_eV": -0.4}}, "shares_within_0.3_eV_of_the_valence_band_top_percent": {"Br 4p": 92, "Hg 5d": 6, "the rest": 2}, "shares_within_0.3_eV_of_the_conduction_band_bottom_percent": {"Br 4p": 36, "Hg 5d": 4, "the rest": 61}, "shares_of_the_highest_filled_state_percent": {"Br 4p": 93, "Hg 5d": 6, "the rest": 1}, "shares_of_the_lowest_empty_state_percent": {"Br 4p": 33, "Hg 5d": 4, "the rest": 63}}, "ground_state": {"method": "r²SCAN+rVV10", "program": "our DFT code", "energy_above_hull_meV_per_atom": 15, "magnetic_order": "none"}, "notes_on_the_results": {"notes": ["The highest energy at which Rb 4p holds most of the states is −9.39 eV, and the next band begins 2.75 eV above that.", "The rest of the states lies in shells that aren't named, such as most elements' outer s, or in no orbital, as between the atoms. At the conduction-band bottom it is so large that the named shells are a poor description. Most metals' empty p shells aren't projected on, so their neighbours' counts and shares take in part of that weight."]}, "run_times": {"this_property": ["Our DFT code, r²SCAN+rVV10 single point with density of states (16 atoms, 36 k-points, 378-point k-mesh for the density of states): 61 s on 16 vCPUs (Intel Xeon)."]}}